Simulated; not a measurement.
{"title": "Co-reactant's ligand exchange, on α-cristobalite SiO₂(101) with 4.9 single silanols per nm²: first B(NMe₂)₃ binds at O–H and loses NMe₂ as HNMe₂; and in this step NH₃ replaces the grafted group's NMe₂ with NH₂, releasing HNMe₂", "sort": "co-reactant's ligand exchange", "process": "Steps of this sort occur in a co-reactant's half-cycle of atomic layer deposition. These molecules and this surface are one of many combinations that were calculated for comparison, and need not be a working process.", "equation": "O–B(NMe₂)₂* + NH₃ → O–B(NH₂)(NMe₂)* + HNMe₂", "notation": "A star marks what is bound to the surface. The atoms before a grafted atom count the surface's hydrogens that its ligands have taken, and it may be bonded to more. NMe₂ is dimethylamido.", "surface": "α-cristobalite SiO₂(101) with 4.9 single silanols per nm², carrying the product of O–H* + B(NMe₂)₃ → O–B(NMe₂)₂* + HNMe₂. Its B atom is bonded to one O of the face's own", "molecules": ["B(NMe₂)₃, tris(dimethylamino)borane", "NH₃, ammonia", "HNMe₂, dimethylamine"], "series": [{"series": "on α-cristobalite SiO₂(101) with 4.9 single silanols per nm²: first M(NMe₂)₃ binds at O–H and loses NMe₂ as HNMe₂; and in this step NH₃ replaces the grafted group's NMe₂ with NH₂, releasing HNMe₂", "what_changes": "the central atom M", "here": "B"}, {"series": "on α-cristobalite SiO₂(101) with 4.9 single silanols per nm²: first BL₃ binds at O–H and loses L as HL; and in this step NH₃ replaces the grafted group's L with NH₂, releasing HL", "what_changes": "the ligand L", "here": "NMe₂"}, {"series": "on α-cristobalite SiO₂(101) with 4.9 single silanols per nm²: first B(NMe₂)₃ binds at O–H and loses NMe₂ as HNMe₂; and in this step HY replaces the grafted group's NMe₂ with Y, releasing HNMe₂", "what_changes": "the molecule HY", "here": "NH₃"}], "method": {"slab": "The slab was cut from the bulk crystal, with two sheets of tetrahedra. Its lowest layers are held at the bulk's places, and their cut bonds are capped with H. Its top was annealed with the learned potential PET-MAD-S 1.6, and r²SCAN+rVV10 then chose among several forms. The cell has r²SCAN+rVV10's own lattice constants. For this record DFT relaxed all but the 40 held atoms of the slab's 130 (BSi₃₂C₄H₂₇N₂O₆₄), in a periodic cell of 12.86 by 12.86 Å at 99° (1.63 nm²) that is 25 Å high. Any DFT that went into making the slab beforehand, as for its lattice constants, was done in our DFT code, another plane-wave PAW code.", "dft": "Plane-wave PAW DFT in VASP 6.6.1, with a cutoff of 500 eV, the Γ point alone, Gaussian smearing of 0.01 eV and a dipole correction. Each gas is one molecule in a box, at the same cutoff. The PAW datasets are VASP's B_GW, C_GW_new, H_GW, N_GW_new, O_GW_new and Si, whose projectors are applied in real space on slabs. Structures were converged on r²SCAN+rVV10's own forces, to 0.03 eV/Å unless a doubt says otherwise, by our optimiser, in which a learned potential only chooses the next point. Each energy is then a single point from a fresh start, with its total moment held at a whole number. Where a closed shell on a slab had orbitals that polarise easily, or a narrow gap, a start with opposed moments was tried too, and a triplet if that won, if the gap was narrow or, in r²SCAN+rVV10, if one atom had filled and empty levels close together. A molecule with a small gap was tried at other total moments. Other methods began from r²SCAN+rVV10's moments, and on a slab kept an open shell's total. The lowest state is given, and that search can miss a lower one. The values in HSE06-D3(BJ), rev-vdW-DF2 and RPBE are such single points on r²SCAN+rVV10's structures, and not those methods' own minima or saddles. RPBE has no dispersion term, so can put a state that dispersion binds, as it does a large adsorbed molecule, far too high. Short launches in RPBE start each run, seed its spins, and print the charges of r²SCAN+rVV10's orbitals, which they then hold still. Their energies and forces, of which VASP can warn, aren't used.", "search": "Paths were searched with the potential PET-MAD (PET-MAD-S 1.6, learned from r²SCAN without spin), with D3(BJ) added. From 6 choices of reacting atoms it relaxed 336 poses with the bonds half made, tried to climb from 48 of them to saddles, and drove the bonds from 30 other starts, and found 21 paths, repeats included. The choices were of these sorts: at the grafted B, with the molecule's hydrogen going straight to the NMe₂; at the grafted B, with the molecule's proton passed on by an OH bonded to one Si. A second learned potential made 156 further searches for saddles and relaxed 200 poses of the adsorbed gas. 5 of the lowest paths were then tried in DFT. The record gives one that runs downhill from the gas if there is one, and otherwise the lowest, preferring those without side reactions. Each saddle has a negative curvature in DFT, and was followed down on both sides. A lower path, or another reaction altogether, may exist. Any barrier between the gas and the path's start wasn't searched for in DFT.", "zero_point_terms": "They are harmonic, from the vibrations of 18 atoms at and around the reacting bonds, with all the others held. Each is for r²SCAN+rVV10's own states, and needn't suit a method whose value is between others. DFT's are from central differences of 0.03 Å, which soften the turning of an X–H, so that a free H₂'s or HF's reads up to about 200i cm⁻¹. "}, "known_errors": ["This sort of step missed our check against measurements. Against 4 measured apparent activation energies, of silanes with silica's OH and of water with Al–CH₃, with zero-point terms added, r²SCAN+rVV10 was off by 0.27 eV on average (31% of their mean size), and too low in 2. On the same structures the error was 0.26 eV (30%) in HSE06-D3(BJ), 0.28 eV (33%) in rev-vdW-DF2, 0.48 eV (56%) in RPBE. Of 5 differences over 0.3 eV between those cases, r²SCAN+rVV10 had the right sign in 3, and was off by 0.45 eV (55%) on average. One reference was measured in supercritical CO₂, and one is our slope through two measured rates. No barrier of a metal precursor, or on a nitride, was checked. As a rough test of energies, one molecule's ligand exchanges in r²SCAN+rVV10 released this share of a whole cycle's measured heat, which includes the film's condensation: 72% for Al₂O₃. These checks, and any counts of repeated searches, are from calculations in our DFT code, another code. On our DFT code's structures for 81 cases, VASP's barriers and energies differed from that code's by a mean 0.016 eV in r²SCAN+rVV10 (1.4% of their mean size), by 0.009 eV or less in HSE06-D3(BJ) and RPBE (under 1%), and by 0.031 eV in rev-vdW-DF2 (3%). In the 38 quickest of 64 cases that were repeated whole, r²SCAN+rVV10's values differed by a median 0.013 eV (1%). But three of those searches ended with another path or site, and had values up to fourfold, or 1.5 eV, apart.", "In 97 random steps of this kind, searched with one potential, a second search with twice the tries found a path more than 0.1 eV lower, or one with no barrier, in 16, where barriers averaged 0.9 eV. Three slower ones hadn't ended, and neither search can find a mechanism that wasn't among its routes.", "In our DFT code, a finer k-mesh moved barriers and reaction energies by under 0.01 eV on average (under 1%), and by 0.17 eV at most.", "Energies are electronic ones, extrapolated to no smearing, with no zero-point, thermal or entropy terms and no spin–orbit coupling. They hold for this slab and coverage, and the slab's size wasn't varied for this case."], "doubts": ["Some of these results are doubtful; see the notes after them."], "reacting_bonds": {"site_and_mechanism": "at the grafted B, with the molecule's hydrogen going straight to the NMe₂", "bonds_to_form": ["H132–N123", "B112–N131"], "bonds_to_break": ["N131–H132"], "bonds_free_to_break_or_stay": ["B112–N123"]}, "outcome": "One saddle was found on the path.", "values": [{"quantity": "barrier, with further reactions", "definition": "The energy of the saddle less that of the path's start. In HSE06-D3(BJ) and RPBE, another of the path's saddles or minima gives a larger value, which is the one given. It isn't that of the equation as written, since other bonds have changed too (in the path's start, H101–N114 formed).", "eV": null}, {"quantity": "saddle's energy from the gas", "definition": "The energy of the saddle less that of the reactants apart. It's negative where the saddle lies below the gas's level.", "eV": null}, {"quantity": "reverse barrier", "definition": "The energy of the saddle less that of the path's end.", "eV": null}, {"quantity": "adsorption energy", "definition": "The energy of the adsorbed complex less that of the reactants apart. It's negative where the gas binds, before it reacts. Only places near the reacting sites were searched.", "eV": {"r²SCAN+rVV10": -0.66, "HSE06-D3(BJ)": -0.68, "rev-vdW-DF2": -0.67, "RPBE": -0.46}, "agreement": "The slab's 3 methods with dispersion agree on the sign, and span 0.02 eV, or 3% of r²SCAN+rVV10's value. RPBE, without dispersion, has the same sign as r²SCAN+rVV10.", "zero_point_term_to_add_eV": {"r²SCAN+rVV10": 0.09}}, {"quantity": "reaction energy", "definition": "The energy of the products apart less that of the reactants apart. It's negative where the step releases energy. The surface after was relaxed from this path's end, and may not be in its lowest form.", "eV": {"r²SCAN+rVV10": -0.03, "HSE06-D3(BJ)": -0.02, "rev-vdW-DF2": -0.03, "RPBE": -0.34}, "agreement": "The slab's 3 methods with dispersion agree on the sign, and span 0.01 eV.", "zero_point_term_to_add_eV": {"r²SCAN+rVV10": 0.05}}, {"quantity": "reaction energy to the lowest product found", "definition": "The same equation's energy, to the lowest product of a separate search over sites and conformers, which a learned potential proposed and DFT relaxed. No path to that product was calculated. This case's series take this value. Its route or site, before it relaxed: at the grafted B, with the molecule's hydrogen going straight to the NMe₂. In it B112 is bonded to O104, N123 and N131; N131 is bonded to H134, H133 and B112.", "eV": {"r²SCAN+rVV10": -0.26, "HSE06-D3(BJ)": -0.28, "rev-vdW-DF2": -0.26, "RPBE": -0.68}, "agreement": "The slab's 3 methods with dispersion agree on the sign, and span 0.02 eV, or 8% of r²SCAN+rVV10's value. RPBE, without dispersion, has the same sign as r²SCAN+rVV10."}, {"quantity": "reaction energy before anything leaves", "definition": "The energy of the path's end less that of the reactants apart.", "eV": {"r²SCAN+rVV10": -0.34, "HSE06-D3(BJ)": -0.23, "rev-vdW-DF2": -0.3, "RPBE": 0.34}, "agreement": "The slab's 3 methods with dispersion agree on the sign, and span 0.11 eV, or 32% of r²SCAN+rVV10's value. RPBE, without dispersion, has the opposite sign to r²SCAN+rVV10.", "zero_point_term_to_add_eV": {"r²SCAN+rVV10": 0.14}}, {"quantity": "desorption energy of what leaves", "definition": "The energy of the products apart less that of the path's end. It includes the surface's relaxation afterwards, and no barrier to it was searched for.", "eV": {"r²SCAN+rVV10": 0.31, "HSE06-D3(BJ)": 0.21, "rev-vdW-DF2": 0.26, "RPBE": -0.68}, "agreement": "The slab's 3 methods with dispersion agree on the sign, and span 0.10 eV, or 32% of r²SCAN+rVV10's value. RPBE, without dispersion, has the opposite sign to r²SCAN+rVV10.", "zero_point_term_to_add_eV": {"r²SCAN+rVV10": -0.09}}], "notes": ["No rate is given, since the barrier or the vibrations that were calculated don't support one.", "HSE06-D3(BJ)'s exact exchange is on VASP's coarser grid (PRECFOCK = Fast). "], "states": {"about": "All of these are r²SCAN+rVV10's, unless a key names another method. An atom's number is its place in the cell, and a bonded neighbour is any atom within about 1.3 times the sum of the covalent radii, which at a saddle can be a mere contact. Energies count from the surface before the step, with any arriving gas far away. An imaginary wavenumber is from DFT's curvature along a direction that the optimiser's model gave, so its size is roughly a lower limit. Stiff vibrations are the harmonic ones above 1300 cm⁻¹, of the atoms around the reacting bonds alone. A slab's gap and edges are those of the whole thin slab at its k-points, surface states and underside included, so they aren't the material's own. Where a molecule has no bound empty level, its LUMO is a state of its box. The dipole is the whole cell's, and is positive where its positive end is on top. Bader's charges are from VASP's smooth valence density, in basins that critic2 found, and in tests lay up to 0.23 e from those of our DFT code (about 6% of Si's, and 10% of H's). ", "in_order": [{"state": "the surface before the step", "is": "a minimum", "lengths_Å": {"B112–N123": 1.44}, "bonded_neighbours_Å": {"B112": "O104 1.39, N114 1.44, N123 1.44", "N123": "B112 1.44, C124 1.46, C122 1.46"}, "bader_charges_e": {"B112": 2.28, "N123": -1.55}, "gap_eV": {"r²SCAN+rVV10": 4.63, "HSE06-D3(BJ)": 5.4}, "band_edges_from_the_vacuum_eV": {"r²SCAN+rVV10": {"highest_filled": -5.6, "lowest_empty": -0.97}, "HSE06-D3(BJ)": {"highest_filled": -6.25, "lowest_empty": -0.85}}, "dipole_e_Å": 0.48}, {"state": "the arriving gas", "is": "a molecule of NH₃", "lengths_Å": {"N131–H132": 1.01}, "stiff_vibrations_per_cm": [1663, 1665, 3449, 3570, 3574], "bonded_neighbours_Å": {"N131": "H133 1.01, H132 1.01, H134 1.01", "H132": "N131 1.01"}, "bader_charges_e": {"N131": -1.23, "H132": 0.41}, "homo_lumo_gap_eV": {"r²SCAN+rVV10": 6.21, "HSE06-D3(BJ)": 6.75}}, {"state": "the adsorbed complex", "is": "a minimum off the path, the lowest that was found with the gas whole, which may lie at another site", "energy_eV": -0.66, "lengths_Å": {"N131–H132": 1.01, "N131–H103": 1.69, "H133–O98": 2.09}, "bonded_neighbours_Å": {"O98": "H101 1.00, Si74 1.62", "H103": "O100 1.01", "N131": "H132 1.01, H134 1.02, H133 1.02", "H132": "N131 1.01", "H133": "N131 1.02"}, "bader_charges_e": {"O98": -1.51, "H103": 0.65, "N131": -1.31, "H132": 0.44, "H133": 0.48, "sum over the atoms from the gas": 0.07}, "gap_eV": {"r²SCAN+rVV10": 4.29, "HSE06-D3(BJ)": 4.98}, "dipole_e_Å": 0.61}, {"state": "the path's start", "is": "a minimum", "energy_eV": -0.73, "lengths_Å": {"H132–N123": 2.61, "B112–N131": 1.6, "N131–H132": 1.02, "B112–N123": 1.49}, "bonded_neighbours_Å": {"B112": "O104 1.43, N123 1.49, N131 1.60, N114 1.64", "N123": "C124 1.46, C122 1.46, B112 1.49", "N131": "H132 1.02, H134 1.03, H133 1.06, B112 1.60", "H132": "N131 1.02"}, "bader_charges_e": {"B112": 2.3, "N123": -1.47, "N131": -1.47, "H132": 0.46, "sum over the atoms from the gas": 0.05}, "gap_eV": {"r²SCAN+rVV10": 4.23, "HSE06-D3(BJ)": 4.99}, "dipole_e_Å": 0.71, "other_bonds_since_the_reactants": "H101–N114 formed, and O98–H101 parted"}, {"state": "the saddle", "is": "a saddle", "energy_eV": 0.6, "lengths_Å": {"B112–N131": 1.59, "N131–H132": 1.28, "B112–N123": 1.64}, "angles_deg": {"N131–H132–N123": 122, "B112–N123–H132": 71, "H132–N131–B112": 74, "N123–B112–N131": 91}, "imaginary_wavenumber_per_cm": 1421, "bonded_neighbours_Å": {"B112": "O104 1.43, N114 1.52, N131 1.59, N123 1.64", "N131": "H133 1.01, H134 1.02, H132 1.28, B112 1.59", "H132": "N131 1.28, N123 1.34"}, "bader_charges_e": {"B112": 2.29, "N123": -1.37, "N131": -1.54, "H132": 0.49}, "gap_eV": {"r²SCAN+rVV10": 4.37, "HSE06-D3(BJ)": 5.18}, "dipole_e_Å": 0.46}, {"state": "the path's end", "is": "a minimum", "energy_eV": -0.34, "lengths_Å": {"H132–N123": 1.02, "B112–N131": 1.48, "N131–H132": 2.66, "B112–N123": 1.75}, "bonded_neighbours_Å": {"B112": "O104 1.45, N131 1.48, N114 1.52, N123 1.75", "N123": "H132 1.02, C124 1.48, C122 1.48, B112 1.75", "N131": "H133 1.01, H134 1.01, B112 1.48", "H132": "N123 1.02"}, "bader_charges_e": {"B112": 2.3, "N123": -1.24, "N131": -1.64, "H132": 0.44}, "gap_eV": {"r²SCAN+rVV10": 4.32, "HSE06-D3(BJ)": 5.14}, "dipole_e_Å": 0.64}, {"state": "the surface after the step", "is": "a minimum", "lengths_Å": {"B112–N131": 1.4}, "stiff_vibrations_per_cm": [1351, 1403, 1630, 3300, 3503, 3669], "bonded_neighbours_Å": {"B112": "O104 1.39, N131 1.40, N114 1.45", "N131": "H133 1.00, H134 1.01, B112 1.40"}, "bader_charges_e": {"B112": 2.29, "N131": -1.67}, "gap_eV": {"r²SCAN+rVV10": 4.7, "HSE06-D3(BJ)": 5.53}, "band_edges_from_the_vacuum_eV": {"r²SCAN+rVV10": {"highest_filled": -5.91, "lowest_empty": -1.21}, "HSE06-D3(BJ)": {"highest_filled": -6.59, "lowest_empty": -1.06}}, "dipole_e_Å": 0.24}, {"state": "the leaving gas", "is": "a molecule of C₂H₇N", "lengths_Å": {"H132–N123": 1.01}, "bonded_neighbours_Å": {"N123": "H132 1.01, C122 1.45, C124 1.45", "H132": "N123 1.01"}, "bader_charges_e": {"N123": -1.14, "H132": 0.39}, "homo_lumo_gap_eV": {"r²SCAN+rVV10": 5.14, "HSE06-D3(BJ)": 5.61}}]}, "structures": {"about": "Positions in Å of the reacting groups and the atoms that hold them, with the vacuum along +z. The slab is periodic in its plane, so two bonded atoms may be printed a cell apart. The minima and saddles are r²SCAN+rVV10's.", "the path's start": "O104 4.99 11.61 14.22; B112 4.26 11.44 15.44; N114 3.26 12.73 15.57; C122 5.79 9.93 16.63; N123 5.06 11.19 16.67; C124 5.98 12.25 17.05; H125 6.60 9.92 15.87; H126 6.26 9.74 17.61; H127 5.13 9.08 16.43; H128 6.56 11.93 17.93; H129 6.70 12.50 16.26; H130 5.45 13.16 17.33; N131 3.25 10.22 15.21; H132 2.92 9.81 16.08; H133 2.41 10.58 14.65; H134 3.71 9.49 14.66", "the saddle": "O104 4.91 11.58 14.21; B112 4.17 11.30 15.40; N114 3.05 12.31 15.63; C122 6.51 10.54 16.21; N123 5.19 11.01 16.65; C124 5.33 11.91 17.78; H125 7.11 11.37 15.81; H126 7.04 10.08 17.04; H127 6.40 9.80 15.41; H128 5.87 11.42 18.59; H129 5.89 12.82 17.51; H130 4.35 12.21 18.16; N131 3.61 9.82 15.48; H132 4.32 9.99 16.54; H133 2.61 9.66 15.45; H134 4.07 9.17 14.85", "the path's end": "O104 4.93 11.60 14.20; B112 4.12 11.24 15.34; N114 3.07 12.29 15.66; C122 6.24 10.01 16.34; N123 5.36 11.17 16.57; C124 6.18 12.39 16.72; H125 6.72 10.14 15.38; H126 7.00 9.95 17.12; H127 5.64 9.10 16.34; H128 7.02 12.21 17.40; H129 6.57 12.65 15.74; H130 5.58 13.21 17.10; N131 3.53 9.88 15.41; H132 4.84 11.00 17.43; H133 2.55 9.82 15.16; H134 4.02 9.17 14.88"}, "notes_on_the_results": {"doubts": ["By the path's start, H101–N114 formed, and O98–H101 parted too. The equation doesn't show that, and the energies include it.", "Another proposed path, which might be lower, came to nothing in DFT. It reacted in another way first."]}, "run_times": ["search for the lowest product with the learned potential PET-MAD and D3(BJ), 2 runs (134 to 140 atoms): 756 to 1,090 s each on 16 vCPUs (AMD EPYC).", "first guesses at the step's saddles with the learned potential PET-MAD and D3(BJ), 3 runs (134 to 140 atoms): 434 to 661 s each on 16 vCPUs (AMD EPYC, Intel Xeon).", "relaxations with a learned potential, and not DFT, 4 runs (124 to 134 atoms): 24 to 45 s each on one shared H100.", "checks of the proposed structures with the learned potential PET-MAD and D3(BJ), 4 runs (134 to 140 atoms): 64 to 780 s each on 8 vCPUs (AMD EPYC, Intel Xeon).", "search for the step's paths with the learned potential PET-MAD and D3(BJ), 2 runs (134 atoms): 4,640 to 11,400 s each on 16 vCPUs (AMD EPYC, Intel Xeon).", "searches for saddles and their ends with a learned potential, and not DFT, 6 runs (134 atoms): 15 to 352 s each on one shared H100.", "single points of a molecule or a capped cluster in HSE06-D3(BJ), ωB97M-V, r²SCAN+rVV10, in a triple-zeta basis, in PySCF (4 atoms): 7 s on 8 vCPUs (Intel Xeon).", "CCSD(T) of a molecule or a capped cluster in a triple-zeta basis, with MP2 in a quadruple-zeta one, in PySCF (4 atoms): 7 s on 8 vCPUs (Intel Xeon)."]}